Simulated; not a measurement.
{"property": "migration barrier of a dopant or an impurity", "host": "HfO2", "host_structure": "monoclinic", "guest": "Br", "defect": "interstitial Br", "charge": 1, "unpaired_electrons": 0, "choice_of_charge": "A rough first look in r²SCAN tried the charges +1 and −1. This one was taken as the lowest of those over part of the gap. It needn't be the stable one at a given Fermi level.", "definition": "The highest point of the lowest path that was found on which the guest can travel without end in at least one direction, counted from the defect's lowest form (a form is a relaxed local minimum), at a fixed charge and spin. As for diffusion in equilibrium, the path needn't pass through that form, though a guest that starts there has to get out of it first. The guest may take a host atom's site while that atom stays beside it (within 3.3 Å for the lowest form, unless the path has a lower one, and about 4.7 Å on the way, or 0.3 Å more in the larger cell). It leaves out the energy to form the defect, and any trapping at others.", "method": "Plane-wave PAW DFT in our DFT code, on the host's r²SCAN lattice, with the supercell fixed and all atoms free. Forms were relaxed from many starts and joined by climbing-image elastic bands, in r²SCAN at 420 eV, in 96 sites with one mean-value k-point. The search then went on from its low forms and hops in 240 sites with the Γ point. In all it took 200 relaxations and 142 bands in r²SCAN. r²SCAN's barrier is from single points on the deciding structures, at 520 eV with one mean-value k-point. HSE06's adds to each of those the change from r²SCAN to HSE06 in the 96-site cell, where both relaxed the forms and the bands. HSE06 had no search of its own. The barrier has no spin polarisation. Single points at 420 eV, with the searches' k-points, then tested the lowest form and the highest saddle against r²SCAN's triplet and, if that lay under 2.5 eV above, against a start with opposite spins. Warnings about magnetism can come from those. A charged cell has a uniform background, and no correction, which would nearly cancel in a barrier. There is no zero-point, thermal, spin–orbit or added dispersion term.", "known_errors": "Against measured barriers of interstitials, r²SCAN missed 13 in covalent semiconductors, mostly silicon, by 0.11 eV on average (at worst 0.75 too low); 5 of H, Li and He in TiO₂, SnO₂ and In₂O₃ by 0.42 eV on average (at worst 1.15 too low); and 10 loosely measured ones, most in nitrides, by 0.43 eV on average (at worst 1.15 too low). HSE06 did about as well. None was of a halogen or in HfO₂, ZrO₂ or Al₂O₃, and a measured barrier can include trapping or be along a harder direction. The search can miss a lower form or path. A second one, with other random starts and twice the effort, moved 3 of 97 barriers by over 0.1 eV. VASP, on the same structures, came within 0.02 eV of 18 r²SCAN barriers of closed-shell defects in hosts with a gap, on average, and 0.11 at worst.", "migration_barrier_eV": {"r2SCAN": 1.71, "HSE06": 1.71}, "r2SCAN_barrier_is_for_travel": "within the (1 0 0) plane", "directions": {"about": "These are r²SCAN's as relaxed, and those by extent count from form A. Directions and planes are in the conventional cell, and stand for their equivalents, which together may span more dimensions than one path does. All but the lowest had a lighter search, and so are upper bounds.", "r2SCAN_barriers_by_extent_of_travel_eV": {"within the (1 0 0) plane": 1.7, "in all three dimensions": 2.17}}, "path": {"about": "Structures and energies here are r²SCAN's as relaxed, before the final single points, and energies count from form A. A letter stands for all of a form's copies by symmetry, and a hop may be taken either way. Up to five of the lowest forms are listed, with those on the path. Other atoms than those named may lie well off their sites.", "forms": {"A": {"r2SCAN_energy_eV": 0.0, "is": "Br between the sites. Nearest to the guest are 2 O at 1.98 to 1.99 Å."}, "B": {"r2SCAN_energy_eV": 0.08, "is": "Br 0.9 Å from a site of O, with a displaced O atom 2.9 Å from it. Nearest to the guest are 2 Hf at 2.50 to 2.51 Å, 11 O at 2.59 to 3.09 Å and 2 Hf at 2.74 to 2.89 Å."}, "C": {"r2SCAN_energy_eV": 0.11, "is": "Br between the sites. Nearest to the guest are 2 O at 1.94 to 2.05 Å and 1 Hf at 2.42 Å."}, "D": {"r2SCAN_energy_eV": 0.27, "is": "Br between the sites. Nearest to the guest are 2 O at 1.97 to 2.01 Å."}, "E": {"r2SCAN_energy_eV": 0.35, "is": "Br between the sites. Nearest to the guest are 2 O at 1.92 to 2.06 Å."}, "F": {"r2SCAN_energy_eV": 0.55, "is": "Br between the sites. Nearest to the guest are 2 O at 1.88 to 2.00 Å."}, "G": {"r2SCAN_energy_eV": 0.69, "is": "Br between the sites, with a displaced Hf atom 2.8 Å from it. Nearest to the guest are 2 O at 1.88 to 2.03 Å."}, "H": {"r2SCAN_energy_eV": 1.0, "is": "Br between the sites, with a displaced Hf atom 2.6 Å from it. Nearest to the guest are 2 O at 1.93 to 1.96 Å."}, "I": {"r2SCAN_energy_eV": 1.0, "is": "Br between the sites, with a displaced Hf atom 2.8 Å from it. Nearest to the guest are 2 O at 1.90 to 1.95 Å."}}, "hops": [{"hop": 1, "between": ["C", "A"], "largest_moves": "Br by 0.9 Å", "r2SCAN_energies_along_it_eV": [0.11, 0.2, 0.12, 0.03, 0.0]}, {"hop": 2, "between": ["G", "C"], "largest_moves": "Br by 1.6 Å and Hf by 1.4 Å", "r2SCAN_energies_along_it_eV": [0.69, 0.84, 1.08, 1.4, 1.7, 1.69, 1.41, 0.86, 0.5, 0.2, 0.11], "is_the_highest": true}, {"hop": 3, "between": ["G", "I"], "largest_moves": "Br by 1.1 Å and O by 0.9 Å", "r2SCAN_energies_along_it_eV": [0.69, 0.91, 1.5, 1.14, 1.0]}, {"hop": 4, "between": ["H", "I"], "largest_moves": "O by 1.1 Å, Br by 1.0 Å and O by 0.9 Å", "r2SCAN_energies_along_it_eV": [1.0, 1.28, 1.62, 1.34, 1.07, 1.0]}, {"hop": 5, "between": ["H", "F"], "largest_moves": "Br by 1.1 Å", "r2SCAN_energies_along_it_eV": [1.0, 1.12, 1.49, 0.82, 0.55]}, {"hop": 6, "between": ["F", "E"], "largest_moves": "Hf by 1.6 Å and Br by 0.5 Å", "r2SCAN_energies_along_it_eV": [0.55, 0.88, 0.94, 0.51, 0.35]}, {"hop": 7, "between": ["E", "D"], "largest_moves": "Br by 0.7 Å", "r2SCAN_energies_along_it_eV": [0.35, 0.44, 0.32, 0.27, 0.27]}], "a_sequence_of_hops_that_repeats": [1, 2, 3, 4, 5, 6, 7, 7, 6, 5, 4, 3, 2, 1], "at_the_highest_saddle": "Nearest to the guest are 1 O at 1.78 Å."}, "r2SCAN_as_relaxed_by_sites_in_the_supercell_eV": {"96": 1.74, "240": 1.7, "96, for the larger cell's form and saddle": 1.71}, "structures": {"about": "The cells are the host's r²SCAN ones. The atoms are those within 4.5 Å of the guest, in Å from it, as r²SCAN relaxed them. The saddle needn't lie beside the lowest form.", "space_group": "P2_1/c (14)", "conventional_cell_ang": [[5.114, 0.0, 0.0], [0.0, 5.182, 0.0], [-0.871, 0.0, 5.223]], "supercell_ang": [[-3.373, 10.363, -10.446], [3.373, 10.363, 10.446], [14.471, 0.0, 5.223]], "lowest_form": ["Br 0.00 0.00 0.00", "O 0.44 -1.76 -0.80", "O -0.44 1.76 0.81", "Hf 1.85 -0.07 -1.72", "Hf -1.84 0.07 1.73", "O -0.18 -1.31 2.18", "O 0.19 1.31 -2.18", "O -2.41 -1.36 0.20", "O 2.41 1.36 -0.19", "Hf -1.22 2.44 -1.15", "Hf 1.23 -2.44 1.16", "O -2.76 1.23 -0.07", "O 2.76 -1.23 0.07", "O -1.85 -1.31 -2.44", "O 1.85 1.31 2.44", "Hf -1.33 -2.89 -1.09", "Hf 1.33 2.89 1.10", "O 0.92 -0.88 -3.38", "O -0.91 0.88 3.39", "O 0.47 3.56 -0.73", "O -0.47 -3.56 0.74", "Hf -3.45 -0.23 -1.48", "Hf 3.46 0.23 1.48", "O -2.34 1.33 -2.70", "Hf -0.78 0.28 -3.73", "O 2.35 -1.33 2.71", "Hf 0.78 -0.28 3.74", "O -2.85 -1.34 2.82", "O 2.86 1.34 -2.81", "O 3.29 -1.32 -2.54", "O -3.29 1.32 2.54"], "highest_saddle": ["Br 0.00 0.00 0.00", "O -0.51 1.69 0.21", "O -1.41 -1.64 1.33", "O 1.57 -1.92 0.61", "Hf -2.34 -0.95 -0.47", "Hf 1.14 2.13 -0.96", "O 2.33 1.04 0.60", "Hf -0.09 -0.77 2.53", "O -0.87 -2.27 -1.13", "O 0.18 1.19 -2.65", "O -0.84 1.02 2.67", "Hf 3.13 -0.69 -0.37", "O -2.60 0.66 -1.80", "O -3.05 0.70 0.81", "O 2.56 0.77 -1.91", "O 1.99 -1.75 -2.00", "Hf 0.93 -3.34 -0.82", "O -0.55 3.39 -1.43", "Hf 1.38 -0.29 -3.45", "O 1.54 0.61 3.42", "O 1.63 3.50 0.53", "Hf -2.36 2.28 2.17", "O -0.35 -1.39 -3.71", "O 1.29 -1.96 3.33", "Hf -1.48 2.33 -3.03", "Hf 2.73 2.26 2.16", "O -1.18 3.81 1.49", "O -3.22 -1.87 -2.08", "O -3.74 -1.99 0.58", "O 3.90 -1.38 1.48", "Hf -1.52 -2.92 -3.03"]}, "warnings_in_any_run_including_those_set_aside": {"cutoff_below_recommended": "The cutoff of 420 eV is below the recommended 500 eV.", "changed_orbitals": "An atom's p, d or f electrons moved to other orbitals or atoms between two SCF runs.", "neb_end_point": "The last end point is at least 0.588 eV higher than another geometry on the same side of the energy maximum, so the barrier from this end point is underestimated."}, "run_times": ["a first look at one charge, with several r²SCAN relaxations side by side, in our DFT code (97 atoms): 485 s on 16 vCPUs (AMD EPYC).", "a stretch of the search, which is many r²SCAN relaxations and elastic bands, in our DFT code, 6 runs (97 to 241 atoms): 1,686 to 6,588 s each on 16 vCPUs (AMD EPYC).", "r²SCAN single point, in our DFT code, 2 runs (97 atoms): 32 to 33 s each on 16 vCPUs (AMD EPYC).", "r²SCAN single point, at the higher cutoff and on the finer mesh, in our DFT code, 5 runs (241 atoms): 121 to 131 s each on 16 vCPUs (AMD EPYC).", "relaxations in r²SCAN and then in HSE06, in our DFT code, 3 runs (97 atoms): 165 to 201 s each on 16 vCPUs (AMD EPYC).", "elastic bands in r²SCAN and then in HSE06, with their ends' relaxations, in our DFT code, 2 runs (97 atoms): 862 to 1,111 s each on 16 vCPUs (AMD EPYC).", "HSE06 single point, in our DFT code (97 atoms): 125 s on 16 vCPUs (AMD EPYC).", "r²SCAN single points that test a closed shell against spin-polarised states, in our DFT code, 3 runs (97 to 241 atoms): 83 to 291 s each on 16 vCPUs (AMD EPYC)."]}